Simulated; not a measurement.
{"formula": "Ag(BF4)3", "space_group": "R3c", "property": "relaxed structure and formation energy", "method": {"name": "r²SCAN", "program": "dft", "known_error": "On oxides and halides in our tests, it missed measured formation enthalpies by 0.07 eV per atom and volumes by 1% on average. Its competing phases and elements may have used any of our builds. Put on one zero, their energies agreed within 0.13 meV per atom in nine of ten, but about one magnetic run in fifty ended in another state."}, "notes": ["A learned potential took the relaxation's first steps, and DFT finished it. No distortion of lower symmetry was looked for, except any that an order of spins or orbitals brings, so the crystal may be unstable against one.", "The hull is built from a list of measured and predicted phases of these elements, in the same method. Most of those were relaxed by a learned potential and then loosely by DFT, which in a few left the potential's cell as it was.", "In our tests the cohesive energies of 22 transition metals missed by 0.4 eV per atom on average, and a compound carries its elements' errors in proportion.", "A label such as F1 counts that element's sites, in the structure's order.", "The formation energy is relative to fcc Ag, α-rhombohedral B and F₂ molecules.", "Our list of phases has no other structure of this formula, so none was compared.", "r²SCAN can choose the wrong magnetic order, or give one to a crystal that really has none."], "caution": "Some of these results are doubtful; see the notes after them.", "structure": {"cell": {"a": 7.968, "c": 23.137}, "sites": [["Ag", "6a", 0, 0, 0], ["B", "18b", 0.006, 0.2843, 0.1119], ["F", "18b", 0.0612, 0.2268, 0.4415], ["F", "18b", 0.0677, 0.5181, 0.4451], ["F", "18b", 0.0707, 0.2364, 0.0586], ["F", "18b", 0.0846, 0.2443, 0.1577]], "relaxed_in": "r²SCAN", "before_relaxation": {"source": "a calculated one from the Alexandria database", "space_group": "R3c", "cell": {"a": 8.255, "c": 23.538}, "sites": [["Ag", "6a", 0, 0, 0], ["B", "18b", 0.0079, 0.2858, 0.1107], ["F", "18b", 0.0562, 0.2276, 0.4414], ["F", "18b", 0.0674, 0.5126, 0.4434], ["F", "18b", 0.0711, 0.239, 0.0582], ["F", "18b", 0.078, 0.24, 0.1566]]}}, "values": {"formation_energy_eV_per_atom": -2.484, "energy_above_hull_meV_per_atom": 55, "cohesive_energy_eV_per_atom": 4.48, "band_gap_eV": 0.61, "gap_is_direct": true, "least_direct_gap_eV": 0.61, "density_g_per_cm3": 2.88, "volume_Å3_per_atom": 13.25, "magnetic_order": "ferromagnetic", "kind_of_order_is_decided_in_this_method": true, "net_moment_μB_per_formula_unit": 2.0, "dimensions_of_bonding": 3, "is_polar": true, "nearest_neighbours_Å": {"B–F": 1.33, "Ag–F": 2.11}, "neighbours": {"Ag": "6 F (3 at 2.11 and 3 at 2.15 Å)", "B": "4 F at 1.33 to 1.50 Å", "F1": "1 B at 1.50 Å and 1 Ag at 2.11 Å (B–F–Ag 119°)", "F2": "1 B at 1.33 Å", "F3": "1 B at 1.46 Å and 1 Ag at 2.15 Å (B–F–Ag 142°)", "F4": "1 B at 1.35 Å"}, "lowest_mixture_of_other_formulas": [{"formula": "BF3", "space_group": "P2_1/c", "share_of_atoms": 0.75, "formation_energy_eV_per_atom": -2.998, "structure_is_from": "the Materials Project"}, {"formula": "AgF3", "space_group": "R-3c", "share_of_atoms": 0.25, "formation_energy_eV_per_atom": -1.162, "structure_is_from": "our own calculations"}], "energy_above_that_mixture_meV_per_atom": 55}, "notes_on_the_results": {"notes": ["Through its 6 F, Ag shares corners with 6 B. Through its 4 F, B shares corners with 2 Ag.", "The band gap is direct, at the zone-boundary point k = (0, 0.5, 1). Both edges of the gap belong to the minority spin. The valence bands are as high at Γ, to within 0.01 eV. Here k is in the reciprocal axes of the conventional cell.", "Without a U, the gap in r²SCAN of a compound with moments on an open d shell can be several times too narrow."]}, "run_times": {"relaxation_and_ground_state": ["The learned potential PET-MAD, first guess at the structure, which DFT may not use (32 atoms): 11 s on 4 vCPUs (Intel Xeon).", "r²SCAN single point, 3 runs (32 atoms): from 12 s (32 k-points, light settings) to 26 s (32 k-points, spin-polarised, light settings) on 4 vCPUs (AMD EPYC), summing to 61 s.", "r²SCAN single point, 8 runs (spin-polarised): from 10 s (32 atoms, 32 k-points, light settings) to 83 s (64 atoms, 64 k-points) on 16 vCPUs, summing to 4.2 min.", "r²SCAN relaxation (32 atoms, 4×4×4 k-mesh, spin-polarised, 9 steps): 39 s on 16 vCPUs (AMD EPYC).", "r²SCAN single point with band energies, 2 runs (32 atoms, 128 k-points, spin-polarised): 23 s (bands at 9 k-points) and 51 s (bands at 50 k-points) on 16 vCPUs (AMD EPYC).", "Together these used 1.7 vCPU-hours."]}}